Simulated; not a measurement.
{"series": "Wet etching by HF, with no further water molecules: Ge(SiH₃)–SiH₃, with H or OH on the centre", "what_changes": "the number of OH groups on the centre", "about": "These values are gathered from the members' own records, and the series may have further members that aren't given here. A pair of members is compared in the methods that have both. The methods disagree on it if two put it in opposite orders, each by more than any stated margin, and it's otherwise too close to tell if one is within that margin. Signs are counted likewise. A percentage is null where the mean size is within the margin. Agreement between methods doesn't show that they're right.", "quantities": [{"quantity": "the free-energy barrier at 25 °C, in kJ/mol, as the largest rise from the separate reactants, their complex or an intermediate", "methods_and_checks": ["Each cluster is a free molecule, whose name gives the bond that breaks after a dash, or as atoms 1 and 2 of its SMILES, and one step's rate isn't a film's etch rate. The functionals' values are def2-TZVPD single points by PySCF 2.15.1, in SMD water unless another continuum is named, on B3LYP-D4's structures, which a learned potential proposed, and with B3LYP-D4's vibrations. Any CCSD(T) is Psi4 1.11's DLPNO, with MP2's correction to the basis limit and ωB97M-V's solvation. The separate reactants are the cluster alone, and the etchant with its waters, each at 1 mol/L but for water, which is pure. Every method's barrier is along the path whose top is the lowest found by ωB97M-V, though it may start from a minimum beside that path, and every method's highest free energy is on that same path, which needn't be the lowest by the other methods. These calculations missed their check against measurements. ωB97M-V's barriers are 13 kJ/mol (17%) off on average for molecules in water, and order 49 of 53 clearly different pairs rightly, but its differences are about as far off as the measured ones are large. Against films' etch rates it's 27 kJ/mol (30%) off for Si, Ge and their compounds, and 44 (54%) too low for metals' oxides. It orders only 24 of 35 clear pairs of films rightly, and wrongly makes nitride faster than silica in dilute HF, and Ge slower than Si in H₂O₂."], "members": [{"member": "GeH₂(SiH₃)–SiH₃", "note": "Direct.", "ωB97M-V": 195.7, "PBE0-D3(BJ)": 197.4, "r²SCAN-D4": 185.2, "LC-ωPBE-D3(BJ)": 200.2, "CCSD(T)": 210.1, "ωB97M-V in C-PCM": 205.4}, {"member": "Ge(SiH₃)(OH)₂–SiH₃", "note": "Direct.", "ωB97M-V": 177.2, "PBE0-D3(BJ)": 177.0, "r²SCAN-D4": 159.3, "LC-ωPBE-D3(BJ)": 182.5, "CCSD(T)": 191.4, "ωB97M-V in C-PCM": 178.9}], "agreement": {"margin": 4.0, "all methods": {"on_each_member's_sign": {"agree": 2, "disagree": 0}, "on_each_pair's_order": {"agree": 1, "disagree": 0}}, "PBE0-D3(BJ) against ωB97M-V": {"on_each_member's_sign": {"agree": 2, "disagree": 0}, "on_each_pair's_order": {"agree": 1, "disagree": 0}, "mean_difference": 0.75, "mean_absolute_difference_as_percent_of_the_mean_size": 0.5, "mean_absolute_difference_in_changes_between_members_as_percent_of_their_mean_size": 10.3}, "r²SCAN-D4 against ωB97M-V": {"on_each_member's_sign": {"agree": 2, "disagree": 0}, "on_each_pair's_order": {"agree": 1, "disagree": 0}, "mean_difference": -14.2, "mean_absolute_difference_as_percent_of_the_mean_size": 7.6, "mean_absolute_difference_in_changes_between_members_as_percent_of_their_mean_size": 40.0}, "LC-ωPBE-D3(BJ) against ωB97M-V": {"on_each_member's_sign": {"agree": 2, "disagree": 0}, "on_each_pair's_order": {"agree": 1, "disagree": 0}, "mean_difference": 4.9, "mean_absolute_difference_as_percent_of_the_mean_size": 2.6, "mean_absolute_difference_in_changes_between_members_as_percent_of_their_mean_size": 4.3}, "CCSD(T) against ωB97M-V": {"on_each_member's_sign": {"agree": 2, "disagree": 0}, "on_each_pair's_order": {"agree": 1, "disagree": 0}, "mean_difference": 14.3, "mean_absolute_difference_as_percent_of_the_mean_size": 7.7, "mean_absolute_difference_in_changes_between_members_as_percent_of_their_mean_size": 1.1}, "ωB97M-V in C-PCM against ωB97M-V": {"on_each_member's_sign": {"agree": 2, "disagree": 0}, "on_each_pair's_order": {"agree": 1, "disagree": 0}, "mean_difference": 5.7, "mean_absolute_difference_as_percent_of_the_mean_size": 3.1, "mean_absolute_difference_in_changes_between_members_as_percent_of_their_mean_size": 43.2}}}, {"quantity": "the path's highest free energy above the separate reactants at 25 °C, in kJ/mol", "methods_and_checks": ["Each cluster is a free molecule, whose name gives the bond that breaks after a dash, or as atoms 1 and 2 of its SMILES, and one step's rate isn't a film's etch rate. The functionals' values are def2-TZVPD single points by PySCF 2.15.1, in SMD water unless another continuum is named, on B3LYP-D4's structures, which a learned potential proposed, and with B3LYP-D4's vibrations. Any CCSD(T) is Psi4 1.11's DLPNO, with MP2's correction to the basis limit and ωB97M-V's solvation. The separate reactants are the cluster alone, and the etchant with its waters, each at 1 mol/L but for water, which is pure. Every method's barrier is along the path whose top is the lowest found by ωB97M-V, though it may start from a minimum beside that path, and every method's highest free energy is on that same path, which needn't be the lowest by the other methods. These calculations missed their check against measurements. ωB97M-V's barriers are 13 kJ/mol (17%) off on average for molecules in water, and order 49 of 53 clearly different pairs rightly, but its differences are about as far off as the measured ones are large. Against films' etch rates it's 27 kJ/mol (30%) off for Si, Ge and their compounds, and 44 (54%) too low for metals' oxides. It orders only 24 of 35 clear pairs of films rightly, and wrongly makes nitride faster than silica in dilute HF, and Ge slower than Si in H₂O₂."], "members": [{"member": "GeH₂(SiH₃)–SiH₃", "ωB97M-V": 195.7, "PBE0-D3(BJ)": 197.4, "r²SCAN-D4": 185.2, "LC-ωPBE-D3(BJ)": 200.2, "CCSD(T)": 210.1, "ωB97M-V in C-PCM": 205.4}, {"member": "Ge(SiH₃)(OH)₂–SiH₃", "ωB97M-V": 175.9, "PBE0-D3(BJ)": 171.8, "r²SCAN-D4": 153.6, "LC-ωPBE-D3(BJ)": 180.0, "CCSD(T)": 191.4, "ωB97M-V in C-PCM": 176.6}], "agreement": {"margin": 4.0, "all methods": {"on_each_member's_sign": {"agree": 2, "disagree": 0}, "on_each_pair's_order": {"agree": 1, "disagree": 0}}, "PBE0-D3(BJ) against ωB97M-V": {"on_each_member's_sign": {"agree": 2, "disagree": 0}, "on_each_pair's_order": {"agree": 1, "disagree": 0}, "mean_difference": -1.2, "mean_absolute_difference_as_percent_of_the_mean_size": 1.6, "mean_absolute_difference_in_changes_between_members_as_percent_of_their_mean_size": 29.3}, "r²SCAN-D4 against ωB97M-V": {"on_each_member's_sign": {"agree": 2, "disagree": 0}, "on_each_pair's_order": {"agree": 1, "disagree": 0}, "mean_difference": -16.4, "mean_absolute_difference_as_percent_of_the_mean_size": 8.8, "mean_absolute_difference_in_changes_between_members_as_percent_of_their_mean_size": 59.6}, "LC-ωPBE-D3(BJ) against ωB97M-V": {"on_each_member's_sign": {"agree": 2, "disagree": 0}, "on_each_pair's_order": {"agree": 1, "disagree": 0}, "mean_difference": 4.3, "mean_absolute_difference_as_percent_of_the_mean_size": 2.3, "mean_absolute_difference_in_changes_between_members_as_percent_of_their_mean_size": 2.0}, "CCSD(T) against ωB97M-V": {"on_each_member's_sign": {"agree": 2, "disagree": 0}, "on_each_pair's_order": {"agree": 1, "disagree": 0}, "mean_difference": 15.0, "mean_absolute_difference_as_percent_of_the_mean_size": 8.0, "mean_absolute_difference_in_changes_between_members_as_percent_of_their_mean_size": 5.6}, "ωB97M-V in C-PCM against ωB97M-V": {"on_each_member's_sign": {"agree": 2, "disagree": 0}, "on_each_pair's_order": {"agree": 1, "disagree": 0}, "mean_difference": 5.2, "mean_absolute_difference_as_percent_of_the_mean_size": 2.8, "mean_absolute_difference_in_changes_between_members_as_percent_of_their_mean_size": 45.5}}}, {"quantity": "the free energy of the whole reaction with the neutral reagent, between separate molecules with no explicit water at 25 °C, in kJ/mol", "methods_and_checks": ["Each cluster is a free molecule, whose name gives the bond that breaks after a dash, or as atoms 1 and 2 of its SMILES, and one step's rate isn't a film's etch rate. The functionals' values are def2-TZVPD single points by PySCF 2.15.1, in SMD water unless another continuum is named, on B3LYP-D4's structures, which a learned potential proposed, and with B3LYP-D4's vibrations. Any CCSD(T) is Psi4 1.11's DLPNO, with MP2's correction to the basis limit and ωB97M-V's solvation. The separate reactants are the cluster alone, and the etchant with its waters, each at 1 mol/L but for water, which is pure.", "Against eight measured equilibria, ωB97M-V's net reactions are 28 kJ/mol (109%) too favourable for the four in which HF replaces a borate's OH, and 6 (47%) off on average for the rest.", "Against the NBS tables (Wagman et al., J. Phys. Chem. Ref. Data 11, Suppl. 2, 1982), ωB97M-V in SMD hydrates a lone HF 14 kJ/mol (43%) too weakly, and a water 4 kJ/mol (16%) too strongly, which by itself makes the side with HF too high."], "members": [{"member": "GeH₂(SiH₃)–SiH₃", "ωB97M-V": -35.2, "PBE0-D3(BJ)": -17.0, "r²SCAN-D4": -30.0, "LC-ωPBE-D3(BJ)": -25.3, "CCSD(T)": -23.0, "ωB97M-V in C-PCM": -32.1}, {"member": "Ge(SiH₃)(OH)₂–SiH₃", "ωB97M-V": -73.9, "PBE0-D3(BJ)": -56.6, "r²SCAN-D4": -72.8, "LC-ωPBE-D3(BJ)": -64.5, "CCSD(T)": -65.0, "ωB97M-V in C-PCM": -73.4}], "agreement": {"margin": 4.0, "all methods": {"on_each_member's_sign": {"agree": 2, "disagree": 0}, "on_each_pair's_order": {"agree": 1, "disagree": 0}}, "PBE0-D3(BJ) against ωB97M-V": {"on_each_member's_sign": {"agree": 2, "disagree": 0}, "on_each_pair's_order": {"agree": 1, "disagree": 0}, "mean_difference": 17.8, "mean_absolute_difference_as_percent_of_the_mean_size": 32.5, "mean_absolute_difference_in_changes_between_members_as_percent_of_their_mean_size": 2.3}, "r²SCAN-D4 against ωB97M-V": {"on_each_member's_sign": {"agree": 2, "disagree": 0}, "on_each_pair's_order": {"agree": 1, "disagree": 0}, "mean_difference": 3.15, "mean_absolute_difference_as_percent_of_the_mean_size": 5.8, "mean_absolute_difference_in_changes_between_members_as_percent_of_their_mean_size": 10.6}, "LC-ωPBE-D3(BJ) against ωB97M-V": {"on_each_member's_sign": {"agree": 2, "disagree": 0}, "on_each_pair's_order": {"agree": 1, "disagree": 0}, "mean_difference": 9.65, "mean_absolute_difference_as_percent_of_the_mean_size": 17.7, "mean_absolute_difference_in_changes_between_members_as_percent_of_their_mean_size": 1.3}, "CCSD(T) against ωB97M-V": {"on_each_member's_sign": {"agree": 2, "disagree": 0}, "on_each_pair's_order": {"agree": 1, "disagree": 0}, "mean_difference": 10.6, "mean_absolute_difference_as_percent_of_the_mean_size": 19.3, "mean_absolute_difference_in_changes_between_members_as_percent_of_their_mean_size": 8.5}, "ωB97M-V in C-PCM against ωB97M-V": {"on_each_member's_sign": {"agree": 2, "disagree": 0}, "on_each_pair's_order": {"agree": 1, "disagree": 0}, "mean_difference": 1.8, "mean_absolute_difference_as_percent_of_the_mean_size": 3.3, "mean_absolute_difference_in_changes_between_members_as_percent_of_their_mean_size": 6.7}}}]}